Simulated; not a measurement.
{"formula": "LiMgMoF6", "space_group": "P-31c", "property": "electric field gradients and quadrupole couplings", "method": {"name": "r²SCAN+U (U = 2.7 eV on Mo)", "program": "dft", "known_error": "In our tests on 74 crystals, none a known magnet or with a U, 83 quadrupole couplings lay typically 10% from the measured ones, but small ones can be far off, and in four salts with nearly degenerate d orbitals Fe's Mössbauer splittings were mostly 1.6 to 3 times too large."}, "notes": ["The gradients are for atoms at rest. Vzz is the tensor's principal value of largest size. A coupling is the size of eQVzz/h, for the isotope's tabulated quadrupole moment Q (Stone, IAEA, INDC(NDS)-0833, 2021).", "The gradients are those of the magnetic state, whose order, uneven filling of the orbitals or slight distortion can give a site a gradient or an asymmetry that the structure's symmetry forbids. Where it makes a site's atoms differ, the largest is given. An NQR line leaves out the hyperfine field of that order, which would split it.", "The remaining notes are on the crystal's structure and ground state.", "The gap in r²SCAN+U may be too narrow, but a U on Mo or W can also open a gap in a crystal that is really a metal.", "r²SCAN+U can choose the wrong magnetic order, or give one to a crystal that really has none."], "caution": "The crystal's structure or ground state is in some doubt; see the notes after the results.", "structure": {"cell": {"a": 5.101, "c": 8.901}, "sites": [["Li", "2c", "1/3", "2/3", 0.25], ["Mg", "2b", 0, 0, 0], ["Mo", "2d", "2/3", "1/3", 0.25], ["F", "12i", 0.0086, 0.3298, 0.127]], "relaxed_in": "r²SCAN+U (U = 2.7 eV on Mo)", "starting_structure": "a calculated one from the Alexandria database"}, "values": {"sites": {"Li": {"Vzz_1e21_V_per_m2": -0.073, "asymmetry": 0.0, "isotope": "7Li", "quadrupole_coupling_size_MHz": 0.071, "highest_NQR_line_MHz": 0.035}, "Mg": {"Vzz_1e21_V_per_m2": 0.128, "asymmetry": 0.0, "Vzz_axis": "along c", "isotope": "25Mg", "quadrupole_coupling_size_MHz": 0.614, "highest_NQR_line_MHz": 0.184}, "Mo": {"Vzz_1e21_V_per_m2": 1.81, "asymmetry": 0.0, "isotope": "95Mo", "quadrupole_coupling_size_MHz": 0.963, "highest_NQR_line_MHz": 0.289}, "F": {"Vzz_1e21_V_per_m2": 8.04, "asymmetry": 0.66}}}, "ground_state": {"method": "r²SCAN+U", "program": "dft", "energy_above_hull_meV_per_atom": 20, "magnetic_order": "antiferromagnetic", "kind_of_order_is_decided_in_this_method": false}, "notes_on_the_results": {"notes": ["The remaining notes are on the crystal's structure and ground state.", "The crystal lies 20 meV per atom above another structure of this formula, one from our own calculations in space group P4_2nm.", "The magnetic order is undecided, since the lowest states are too close to rank with confidence.", "The gap depends on the order: in r²SCAN+U and on the same k-points, another state, with a net moment of 3.0 μB per formula unit, has a gap that is 0.09 eV narrower."]}, "run_times": {"this_property": ["r²SCAN+U single point with electric field gradients (36 atoms, 160 k-points, spin-polarised): 78 s on 16 vCPUs (Intel Xeon)."]}}